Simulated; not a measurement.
{"formula": "BaAg2Se2", "space_group": "Pnma", "property": "orbital make-up of the electronic states", "method": {"name": "r²SCAN+rVV10, with Löwdin's projections of the states", "program": "our DFT code", "known_error": "In our tests on 61 crystals, our DFT code and VASP agreed within 0.05 eV on a centre and 1 point on a share nine times in ten, but another choice of orbitals often changes a share by 10 to 60% of itself, and typically moves a centre by 0.1 eV, or by 0.3 for an early metal's d and 0.7 for a metal's p."}, "notes": ["Our DFT code projects the states on free atoms' orbitals, made orthogonal by Löwdin's method, and our own script averages over energy, so counts and shares are approximate.", "A shell's centre is the mean energy of the middle 80% of its filled states, over all its element's atoms, and its marks are the means around their 10% and 90% points. Its count includes its share of the bonds, so a formally empty shell has one too.", "Energies are from the valence-band top, and states are counted down to −12 eV, or −17 for Ba 5p and Se 4p. A shell may have gaps between its marks, so its centre is a mean and needn't be a level. Weight in a distant band can pull a mark far out, and the centre too.", "The shares of the highest filled and the lowest empty state are means over any states that are degenerate with them. Those within 0.3 eV can differ, since a flatter band nearby can outweigh that state.", "The empty d shell of Ba is projected on for the shares, and not for the counts.", "The d shell of Ba is wide enough to take in part of the neighbours' states, so its weight in the filled states can be too high.", "These states are calculated without spin–orbit coupling, which would split Ba 5p and Se 4p.", "The remaining notes are on the crystal's structure and ground state.", "r²SCAN+rVV10 puts Cu's and Ag's filled d levels too high, so such a compound's gap is typically 0.6 to 1.1 eV too narrow, and can close."], "caution": "Some of these results are doubtful; see the notes after them.", "structure": {"cell": {"a": 10.395, "b": 4.364, "c": 11.223}, "sites": [["Ag", "4c", 0.0582, 0.25, 0.0857], ["Ag", "4c", 0.0646, 0.25, 0.5494], ["Ba", "4c", 0.254, 0.25, 0.807], ["Se", "4c", 0.3167, 0.25, 0.5182], ["Se", "4c", 0.4811, 0.25, 0.1883]], "relaxed_in": "r²SCAN+rVV10", "starting_structure": "a calculated one from the Alexandria database"}, "values": {"filled_shells": {"Ag 4d": {"electrons_per_atom": 9.8, "centre_eV": -4.03, "lower_mark_eV": -5.1, "upper_mark_eV": -2.2}, "Ba 5p": {"electrons_per_atom": 6.0, "centre_eV": -13.31, "lower_mark_eV": -13.9, "upper_mark_eV": -12.4}, "Se 4p": {"electrons_per_atom": 5.1, "centre_eV": -2.71, "lower_mark_eV": -5.2, "upper_mark_eV": -0.8}}, "shares_within_0.3_eV_of_the_valence_band_top_percent": {"Se 4p": 69, "Ag 4d": 25, "Ba 5d": 4, "the rest": 3}, "shares_within_0.3_eV_of_the_conduction_band_bottom_percent": {"Se 4p": 24, "Ba 5d": 8, "Ag 4d": 3, "the rest": 65}, "shares_of_the_highest_filled_state_percent": {"Se 4p": 72, "Ag 4d": 24, "Ba 5d": 2, "the rest": 1}, "shares_of_the_lowest_empty_state_percent": {"Se 4p": 18, "Ag 4d": 3, "Ba 5d": 3, "the rest": 76}}, "ground_state": {"method": "r²SCAN+rVV10", "program": "our DFT code", "energy_above_hull_meV_per_atom": 0, "magnetic_order": "none"}, "notes_on_the_results": {"notes": ["The highest energy at which Ba 5p holds most of the states is −13.03 eV, with no empty range between that and the next filled states.", "The rest of the states lies in shells that aren't named, such as most elements' outer s, or in no orbital, as between the atoms. At the conduction-band bottom it is so large that the named shells are a poor description. Most metals' empty p shells aren't projected on, so their neighbours' counts and shares take in part of that weight."]}, "run_times": {"this_property": ["Our DFT code, r²SCAN+rVV10 single point with density of states, 2 runs (20 atoms, 63 k-points, 390-point k-mesh for the density of states): 70 to 80 s each on 16 vCPUs (AMD EPYC).", "Of these, the runs added for the analysis of the shells (methods run: r²SCAN+rVV10) used 19 vCPU-minutes.", "Of these, the runs added for the analysis of the band edges (methods run: r²SCAN+rVV10) used 21 vCPU-minutes.", "A calculation may also rest on runs that weren't added for it."]}}